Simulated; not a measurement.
{"formula": "La2NiPd4Ga3", "space_group": "P-4m2", "property": "optical response and colour of a metal", "method": {"name": "r²SCAN", "program": "dft", "known_error": "In our tests on 21 metals, its reflectance near 633 nm missed the measured one by 4 percentage points in the median, but by 19 to 28 in copper, TiN and AuAl₂, and in an earlier test by 38 in VN."}, "notes": ["The spectrum is that of independent particles, without local fields or spin–orbit coupling. The free electrons' damping isn't calculated, but taken as 0.1 eV. The transitions between bands are smeared by 0.1 eV, and their lifetimes, which would smooth peaks and dips, are left out.", "A reflectance is a flat surface's at normal incidence, and the colour is that of its mirror reflection in daylight. They and ε are means over polarisations. The film is free-standing and has that mean ε, and the sunlight is AM1.5G. The sphere is far smaller than the wavelength, and a value for a range is a mean over photon energy.", "r²SCAN misplaces the f levels of La, so the transitions from or to them are unreliable.", "The lowest plasmon is taken as the first energy at which ε₁ rises through zero with an ε₂ under 2, or under 5 if that zero is sharp. The strongest peak of energy loss can lie far higher. Over 8 eV ε₁ often grazes zero, so the plasmon can be many eV wide, and another zero could have counted. Its energy hasn't been tested against measurement."], "values": {"unscreened_plasma_energy_of_free_electrons_eV": 4.2, "least_unscreened_plasma_energy_over_polarisations_eV": 2.89, "polarisation_of_plasmon_and_onset": "across c", "lowest_plasmon_eV": 11.53, "interband_onset_eV": null, "reflectance_percent": {"450 nm": 49, "550 nm": 56, "633 nm": 64, "650 nm": 65}, "permittivity_at_633_nm": {"ε1": -9.1, "ε2": 14}, "interband_ε2": {"0.5 eV": 87, "0.75 eV": 43, "1 eV": 30, "1.25 eV": 26, "1.5 eV": 23, "2 eV": 13, "3 eV": 8.6, "5 eV": 6.2}, "plasmonic_quality_−ε1/ε2_at_633_nm": 0.67, "colour_CIELAB": {"L*": 80, "a*": 3, "b*": 9, "C*": 10}, "sunlight_absorbed_by_an_opaque_piece_percent": 36, "daylight_through_a_10_nm_film_percent": 36, "width_of_hyperbolic_range_eV": 0.0, "absorption_of_a_small_sphere_in_water_um2_per_um3": {"400 to 700 nm": 24, "700 to 1350 nm": 5.0}, "mean_interband_ε2_from_800_to_2500_nm": 36}, "structure": {"cell": {"a": 4.271, "c": 10.45}, "sites": [["La", "2g", 0, 0.5, 0.2382], ["Ni", "1a", 0, 0, 0], ["Pd", "1c", 0.5, 0.5, 0.5], ["Pd", "1d", 0, 0, 0.5], ["Pd", "2g", 0, 0.5, 0.8671], ["Ga", "1b", 0.5, 0.5, 0], ["Ga", "2g", 0, 0.5, 0.627]], "relaxed_in": "r²SCAN", "starting_structure": "a calculated one from the Alexandria database"}, "ground_state": {"method": "r²SCAN", "program": "dft", "energy_above_hull_meV_per_atom": 64, "magnetic_order": "none"}, "notes_on_the_results": {"notes": ["The free electrons' plasma energy is 4.20 eV (4.7 across c and 2.9 along c). The plasmon is given for light polarised across c, where the crystal conducts best. That polarisation's ε₁ first rises through zero at 7.20 eV, but with an ε₂ of 3.7 that is too damped to count as a plasmon. With such a loss a zero counts only if its width is under a fifth of its energy, and this one's width is 3.99 eV. The lowest zero that is sharp, or has little loss, is the plasmon at 11.53 eV.", "For light polarised across c, the ε₂ of the transitions between bands is already over 1 at 0.3 eV, the lowest energy that is looked at, so no onset is given. A clear window, in which it stays under 1 just above the plasmon, is looked for only where the plasmon lies under 5 eV.", "The absorption of a small sphere of it in water has no strong, clear peak between 0.5 and 5 eV, but rises to 77 μm² per μm³ by 5 eV. The sphere's plasmon needs ε₁ near −3.5 and a small ε₂.", "From 7.20 eV to 8 eV, the highest that is looked at, ε₁ is negative for one polarisation and positive for another, and that is the widest of several such stretches. But to count as hyperbolic it has to be larger in size than ε₂ in both, and no such range is 0.05 eV wide. Within that stretch it comes nearest at 7.76 eV, where ε is 0.26 + 4.0i across c and −0.89 + 3.4i along c."]}, "run_times": {"this_property": ["r²SCAN single point with independent-particle optics (10 atoms, 294 k-points, 147-point k-mesh for the optics, 186 bands, k·p interpolation between the k-points): 2.0 min on 4 vCPUs (AMD EPYC)."]}}